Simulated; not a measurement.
{"formula": "Ba3Rh(CN)3", "space_group": "P6_3/m", "property": "quasiparticle band gap", "method": {"name": "G₀W₀ from r²SCAN, without phonons or spin–orbit coupling, but for the values that name the coupling", "program": "dft", "known_error": "In our tests on nine compounds of Fe, Co, Ni, Ru or Pt without moments, whose gaps are under 3 eV, G₀W₀ from r²SCAN missed the measured gap by 0.25 eV on average, and was usually too wide."}, "notes": ["For the gap with spin–orbit coupling, each band edge is moved as the coupling moves it in r²SCAN.", "The DFT code gives the quasiparticle levels, and our own scripts extrapolate them in plane waves and k-points and interpolate them onto a denser mesh of k-points.", "Coordinates of k are in the reciprocal axes of the conventional cell."], "values": {"band_gap_eV": 1.29, "gap_type": "indirect", "valence_top_at": "H", "conduction_bottom_at": "Γ", "least_direct_gap_eV": 1.87, "least_direct_gap_at": "near k = (0, 0, 0.25)", "numerical_error_eV": 0.08, "quasiparticle_weight_at_valence_top": 0.76, "quasiparticle_weight_at_conduction_bottom": 0.77, "gap_between_the_same_states_in_r²SCAN_eV": 0.55, "gap_between_the_same_states_with_bare_exchange_eV": 5.1, "band_gap_with_spin_orbit_eV": 1.29, "least_direct_gap_with_spin_orbit_eV": 1.87}, "structure": {"cell": {"a": 9.269, "c": 5.818}, "sites": [["Ba", "6h", 0.3755, 0.0688, 0.25], ["Rh", "2c", "1/3", "2/3", 0.25], ["C", "6h", 0.1458, 0.698, 0.25], ["N", "6h", 0.0286, 0.7244, 0.25]], "relaxed_in": "r²SCAN", "starting_structure": "a calculated one from the Materials Project"}, "ground_state": {"method": "r²SCAN", "program": "dft", "energy_above_hull_meV_per_atom": 0, "band_gap_eV": 0.55, "magnetic_order": "none"}, "notes_on_the_results": {"notes": ["On 36 k-points, with the screening and the empty bands cut off at 100 eV, G₀W₀'s gap is an unconverged 1.24 eV. Extrapolating the mesh, from 16 and 36 points, changes that by 0.00 eV. Extrapolating the basis, by runs with harder PAW files and cutoffs of up to 260 eV on a coarser mesh, and by a remainder that is fitted to higher cutoffs in small cells, changes it by +0.04 eV. The numerical error is about ±0.08 eV, mostly from carrying the basis's effect from the coarser mesh to the edge states.", "Spin–orbit coupling changes r²SCAN's gap by under 0.02 eV."]}, "run_times": {"this_property": ["G₀W₀@r²SCAN quasiparticle energies with their ground state, 2 runs (20 atoms, 1,057 bands, 100 eV screening cutoff): 28 s (16 k-points) and 52 s (36 k-points) on 16 vCPUs (AMD EPYC).", "G₀W₀@r²SCAN quasiparticle energies with their ground state, 3 runs (20 atoms, 2 k-points): from 19 s (1,057 bands, 100 eV screening cutoff) to 1.8 min (2,157 bands, 165 eV screening cutoff) on 4 vCPUs (AMD EPYC), summing to 2.7 min.", "G₀W₀@r²SCAN quasiparticle energies with their ground state (20 atoms, 2 k-points, 4,195 bands, 260 eV screening cutoff): 44 s on 60 vCPUs (Intel Xeon).", "r²SCAN single point with band energies, 2 runs (20 atoms, 96 k-points): 16 s (bands at 1 k-point) and 17 s (bands at 8 k-points) on 4 vCPUs (AMD EPYC).", "r²SCAN+SOC single point with band energies (20 atoms, 45 k-points, with a search for the band edges over many further k-points): 25 s on 16 vCPUs (AMD EPYC).", "Together these used 85 vCPU-minutes."]}}